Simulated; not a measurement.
{"material": "amorphous SiO₂/largely crystalline HfO₂ with an oxide layer of 50% Pm and 50% Sm, at 10.9×10¹⁴ cations/cm²", "family": "thinner and thicker dipole layers between amorphous silica and largely crystalline hafnia", "design": {"dopant": "Pm", "codopant": "Sm", "share": 50, "cations": 12}, "added_cations_1e14_per_cm2": {"Pm": 5.44, "Sm": 5.44}, "method": "Learned potentials made this structure. NEP89 quenched the two films, and PET-MAD relaxed them, and then, with every mass set to 25 u, melted the middle of the stack at 5000 K, held it at 3200 K for 4.5 ps, cooled it to 1400 K in 9 ps and then to 100 K, and relaxed it. r²SCAN in our DFT code at 500 eV (PAW, Γ point, dipole correction) then relaxed it for up to 12 steps, towards 0.12 eV/Å. Atoms tagged 0 stayed where the potentials put them, and those tagged 2 moved as one body. The undoped stacks' and crystalline oxides' values were calculated beforehand in our DFT code, with the same PAW files. A threshold shift is the vacuum step of a blank, which is the same stack with a layer of HfO₂, less this stack's. The learned potential is poor for open 4f shells, so it melted La in place of Pm, and only the DFT relaxation tells the two apart. There Pm is trivalent, with its 4f electrons held in the core, so their levels are left out of the gap. The learned potential is poor for open 4f shells, so it melted Y in place of Sm, and only the DFT relaxation tells the two apart. There Sm is trivalent, with its 4f electrons held in the core, so their levels are left out of the gap. The blank's layer has as many cations as this one. What HSE06 adds to the blank is taken from a blank with eight. No cell was tested for whether bonds still join the silica to the hafnia.", "check_against_measurements": "At this dose the method failed its check. With La, Al and Y, mean shifts from the blank were 0.37 V off, where predicting no shift gives 0.29, though the three came out in the measured order. From the stack with no layer, which wasn't the check's zero, they were 0.20 V off. The measured values were interpolated or scaled from other doses, and the other elements and quantities are unchecked at this one. No measured shift was compared for Pm. No measured shift was compared for Sm.", "limits": "There is no silicon channel, gate metal or fixed charge, and the layer was put at the interface by hand. The potentials have no explicit long-range electrostatics. PET-MAD's energies favour large dipoles more than r²SCAN's do, so it probably exaggerates differences between layers. The slab's free faces can set its gap. The melt's height is fixed by an assumed volume for each oxide, which the added thickness mostly repeats.", "note": "This is one small glass. Its step scatters from glass to glass by 0.6 to 1.2 V, depending on the layer, so only the mean of many is a prediction. A state's shares are as our DFT code divides it among the atoms, and another division would give other shares.", "caution": "Some of these results are doubtful; see the notes after them.", "zero_of_the_shifts": "The blank only adds HfO₂ to HfO₂, which should shift nothing, yet its vacuum step lies 0.41 ± 0.05 V from that of the stack with no layer, for an unknown cause. So the zero of these shifts is unsure by about that much, and those from the blank were mostly more negative than the measured ones.", "threshold_shift_of_all_cells_V": {"mean": -0.766, "standard_error": 0.071, "cells": 128, "mean_from_the_stack_with_no_layer": -0.356}, "r2SCAN": {"vacuum_step_hafnia_less_silica_eV": -0.926, "slab_gap_eV": 4.393, "highest_filled_state_shares": {"O": 0.95, "Si": 0.0, "Hf": 0.04, "Sm": 0.0, "Pm": 0.0}, "lowest_empty_state_shares": {"O": 0.58, "Si": 0.03, "Hf": 0.2, "Sm": 0.11, "Pm": 0.09}, "threshold_shift_V": -1.098, "largest_force_left_eV_per_angstrom": 0.095, "dopants": {"Pm": {"effective_coordination_number": 5.48, "oxygen_bond_angstrom": 2.38, "share_of_its_oxygens_on_Si": 0.56, "share_of_its_oxygens_on_Hf": 0.36}, "Sm": {"effective_coordination_number": 6.2, "oxygen_bond_angstrom": 2.348, "share_of_its_oxygens_on_Si": 0.33, "share_of_its_oxygens_on_Hf": 0.63}}, "Si_O_Si_bridges": 41, "oxygens_on_one_Si": 14, "O_O_bonds": 0}, "structure_from_the_learned_potentials": {"cell_angstrom": [10.5, 10.5, 31.0], "elements": "O Si Si Si O O O Si O O O O O O O Si O O Si Si O O Si O O Si O O Si O Si O Si O Si O O O Si O O O O O Si Si O O O Si O O O O Si O O Si O O O O O Si O Si O Si Si Si O O O O O Hf O Hf O O Hf Hf Hf Hf Hf O O O Hf O O O O Hf O Hf O O O O O O O O O O O O O Hf O Hf Hf O Hf Hf O O O O Hf Hf O O O Hf O O Hf O Hf Hf Hf O O O Hf O O O O Hf O O O O O O O O Sm Sm Sm Sm O Pm O O Pm Sm Pm Pm O O Pm O O O O O Pm Sm O O", "tags": "111010100110101011000100100011101000011111101111011010101000010100111010111121111111212121222221221212221222122122211111211122211122221122122121111111111111111111111111111111", "positions_angstrom": [[2.357, 8.58, 15.525], [5.543, 9.227, 10.091], [0.135, 6.152, 12.401], [6.634, 8.382, 7.554], [5.607, 1.598, 13.109], [3.826, 2.789, 8.869], [5.262, 9.516, 13.862], [9.465, 2.589, 8.322], [0.504, 2.255, 7.858], [8.996, 6.137, 12.678], [4.79, 7.858, 10.732], [0.215, 10.23, 7.815], [4.074, 9.714, 9.508], [9.564, 5.928, 6.134], [5.932, 10.244, 11.276], [0.152, 10.073, 6.18], [0.0, 1.547, 12.365], [6.306, 3.457, 11.302], [8.408, 1.641, 5.885], [4.251, 2.934, 7.329], [5.741, 6.997, 7.556], [2.219, 2.669, 13.439], [5.97, 5.375, 7.477], [7.142, 5.053, 6.413], [4.338, 5.021, 10.301], [5.689, 0.572, 6.147], [8.088, 7.968, 7.011], [10.138, 7.206, 8.445], [10.115, 1.243, 10.854], [0.959, 7.062, 13.423], [5.956, 4.81, 10.453], [8.391, 1.663, 7.52], [3.079, 4.154, 9.712], [6.766, 9.087, 8.996], [2.854, 0.858, 6.193], [1.548, 0.157, 5.52], [4.211, 0.313, 5.477], [1.042, 0.84, 10.058], [0.998, 6.638, 9.362], [5.766, 4.033, 13.863], [2.165, 7.793, 9.46], [0.332, 6.494, 10.825], [1.929, 5.23, 9.059], [4.683, 4.481, 7.03], [9.486, 6.89, 17.314], [3.263, 8.562, 10.386], [7.95, 8.307, 11.652], [9.393, 2.373, 9.924], [3.076, 2.492, 6.268], [6.501, 2.986, 12.857], [0.547, 4.594, 12.621], [6.43, 4.784, 8.912], [6.766, 5.996, 11.188], [9.149, 4.119, 7.925], [7.56, 6.878, 12.283], [2.651, 0.53, 7.803], [2.714, 8.97, 11.841], [9.586, 7.378, 6.911], [9.504, 0.503, 5.486], [8.792, 3.213, 5.486], [6.974, 1.133, 5.296], [2.358, 3.534, 11.016], [6.045, 9.573, 6.641], [6.019, 0.006, 12.872], [5.433, 1.809, 7.183], [8.686, 4.574, 6.431], [9.108, 10.457, 10.842], [8.738, 9.628, 12.176], [2.059, 4.012, 12.564], [1.196, 0.878, 8.437], [7.984, 2.893, 13.471], [10.424, 8.464, 6.014], [7.626, 4.216, 16.906], [4.806, 2.433, 22.054], [5.243, 9.928, 20.637], [6.694, 8.886, 21.541], [10.101, 1.264, 23.889], [4.814, 0.362, 18.888], [6.451, 10.217, 17.919], [8.287, 2.56, 21.996], [2.38, 3.754, 17.796], [10.067, 3.392, 21.501], [1.445, 1.242, 19.559], [4.638, 6.474, 20.366], [6.601, 5.043, 25.277], [10.171, 5.259, 21.055], [4.852, 8.995, 25.642], [9.297, 6.543, 15.73], [4.852, 7.627, 24.171], [2.906, 5.57, 21.223], [3.096, 3.792, 23.691], [6.6, 6.511, 23.883], [10.104, 3.792, 23.694], [10.1, 5.041, 25.28], [3.098, 1.263, 23.886], [9.29, 3.457, 17.981], [4.848, 3.746, 25.642], [1.353, 8.992, 25.643], [8.183, 9.962, 20.781], [10.1, 6.511, 23.887], [10.04, 7.954, 19.964], [1.352, 3.745, 25.654], [1.35, 0.934, 25.704], [8.35, 0.938, 25.703], [4.065, 3.861, 16.708], [8.347, 6.19, 25.701], [6.608, 3.79, 23.694], [4.852, 0.936, 25.696], [4.717, 7.84, 22.065], [4.851, 2.377, 24.17], [6.608, 9.04, 23.688], [3.174, 9.117, 21.463], [1.35, 7.626, 24.168], [1.349, 6.188, 25.701], [8.351, 7.628, 24.169], [2.38, 0.044, 16.531], [7.719, 4.138, 19.706], [0.37, 0.214, 20.879], [0.606, 3.392, 17.049], [4.943, 6.173, 18.43], [10.1, 10.288, 25.274], [9.961, 9.128, 21.547], [1.408, 2.715, 22.03], [2.47, 3.2, 19.728], [3.102, 6.512, 23.887], [6.603, 10.292, 25.273], [10.103, 9.041, 23.687], [3.147, 7.866, 19.844], [6.506, 2.996, 21.038], [8.399, 7.72, 22.099], [1.35, 2.379, 24.178], [8.352, 2.381, 24.176], [3.1, 10.288, 25.273], [8.356, 3.746, 25.652], [1.399, 8.134, 21.938], [5.198, 4.524, 20.652], [3.099, 5.04, 25.278], [6.604, 1.262, 23.883], [4.732, 7.137, 15.693], [4.852, 6.188, 25.704], [8.354, 8.995, 25.644], [3.234, 3.662, 21.545], [3.1, 9.04, 23.686], [0.842, 0.186, 18.011], [3.01, 0.288, 20.374], [6.754, 6.925, 13.669], [7.651, 10.474, 13.13], [0.214, 7.951, 17.305], [10.239, 2.622, 19.632], [3.365, 1.019, 15.13], [3.976, 3.066, 14.66], [0.129, 8.377, 15.054], [5.852, 4.206, 18.135], [1.231, 6.537, 20.052], [3.08, 1.502, 17.96], [9.2, 1.137, 14.848], [3.145, 4.993, 13.273], [2.164, 5.667, 18.205], [6.391, 8.77, 16.083], [8.434, 6.371, 20.058], [8.968, 10.01, 18.252], [7.816, 5.033, 14.754], [8.626, 9.612, 15.866], [6.498, 7.283, 20.363], [1.913, 0.376, 13.103], [0.777, 0.174, 15.164], [3.894, 9.513, 17.561], [9.971, 9.428, 13.162], [8.114, 7.559, 17.927], [9.755, 5.595, 18.294], [3.754, 7.35, 13.667], [3.304, 7.389, 17.308], [8.844, 1.717, 17.16], [5.801, 2.166, 19.348]]}, "structure_after_r2SCAN": {"cell_angstrom": [10.5, 10.5, 31.0], "elements": "O Si Si Si O O O Si O O O O O O O Si O O Si Si O O Si O O Si O O Si O Si O Si O Si O O O Si O O O O O Si Si O O O Si O O O O Si O O Si O O O O O Si O Si O Si Si Si O O O O O Hf O Hf O O Hf Hf Hf Hf Hf O O O Hf O O O O Hf O Hf O O O O O O O O O O O O O Hf O Hf Hf O Hf Hf O O O O Hf Hf O O O Hf O O Hf O Hf Hf Hf O O O Hf O O O O Hf O O O O O O O O Sm Sm Sm Sm O Pm O O Pm Sm Pm Pm O O Pm O O O O O Pm Sm O O", "tags": "111010100110101011000100100011101000011111101111011010101000010100111010111121111111212121222221221212221222122122211111211122211122221122122121111111111111111111111111111111", "positions_angstrom": [[2.177, 8.32, 15.059], [5.504, 9.151, 10.036], [0.092, 5.811, 12.204], [6.634, 8.382, 7.554], [5.701, 1.428, 13.057], [3.826, 2.789, 8.869], [5.403, 9.343, 13.819], [9.465, 2.589, 8.322], [0.504, 2.255, 7.858], [8.981, 5.933, 12.477], [4.769, 7.746, 10.589], [0.215, 10.23, 7.815], [4.039, 9.656, 9.456], [9.564, 5.928, 6.134], [5.87, 10.143, 11.231], [0.152, 10.073, 6.18], [-0.225, 1.276, 12.341], [6.322, 3.255, 11.136], [8.408, 1.641, 5.885], [4.251, 2.934, 7.329], [5.741, 6.997, 7.556], [2.225, 2.268, 12.915], [5.97, 5.375, 7.477], [7.142, 5.053, 6.413], [4.295, 4.917, 10.319], [5.689, 0.572, 6.147], [8.088, 7.968, 7.011], [10.138, 7.206, 8.445], [10.02, 1.123, 10.784], [0.988, 6.706, 13.178], [5.91, 4.684, 10.442], [8.391, 1.663, 7.52], [3.045, 4.155, 9.584], [6.766, 9.087, 8.996], [2.854, 0.858, 6.193], [1.548, 0.157, 5.52], [4.211, 0.313, 5.477], [1.006, 0.792, 10.056], [1.015, 6.548, 9.238], [5.794, 3.906, 13.638], [2.12, 7.743, 9.403], [0.374, 6.145, 10.652], [2.024, 5.248, 8.796], [4.683, 4.481, 7.03], [9.535, 6.39, 17.03], [3.254, 8.468, 10.299], [7.849, 8.134, 11.484], [9.368, 2.34, 9.916], [3.076, 2.492, 6.268], [6.553, 2.824, 12.7], [0.394, 4.249, 12.524], [6.43, 4.784, 8.912], [6.609, 5.828, 11.337], [9.149, 4.119, 7.925], [7.559, 6.749, 12.255], [2.651, 0.53, 7.803], [2.72, 8.804, 11.777], [9.586, 7.378, 6.911], [9.504, 0.503, 5.486], [8.792, 3.213, 5.486], [6.974, 1.133, 5.296], [2.104, 3.556, 10.719], [6.045, 9.573, 6.641], [6.096, -0.164, 12.808], [5.433, 1.809, 7.183], [8.686, 4.574, 6.431], [9.044, 10.318, 10.579], [8.745, 9.437, 11.899], [1.919, 3.723, 12.323], [1.196, 0.878, 8.437], [8.026, 2.721, 13.339], [10.424, 8.464, 6.014], [7.499, 3.864, 16.542], [4.525, 2.02, 21.695], [4.958, 9.57, 20.37], [6.417, 8.501, 21.196], [9.806, 0.83, 23.54], [4.579, -0.116, 18.569], [6.22, 9.67, 17.633], [7.997, 2.115, 21.665], [2.111, 3.201, 17.419], [9.772, 2.95, 21.176], [1.148, 0.768, 19.234], [4.4, 6.05, 20.001], [6.306, 4.609, 24.928], [9.876, 4.818, 20.788], [4.558, 8.561, 25.292], [9.452, 5.994, 15.459], [4.558, 7.193, 23.822], [2.706, 5.108, 20.864], [2.802, 3.358, 23.342], [6.306, 6.076, 23.534], [9.81, 3.358, 23.345], [9.806, 4.607, 24.931], [2.804, 0.829, 23.537], [9.043, 2.997, 17.7], [4.553, 3.311, 25.293], [1.059, 8.557, 25.294], [7.908, 9.551, 20.403], [9.805, 6.077, 23.538], [9.73, 7.596, 19.581], [1.058, 3.31, 25.305], [1.055, 0.5, 25.355], [8.056, 0.504, 25.354], [3.807, 3.402, 16.378], [8.052, 5.755, 25.352], [6.313, 3.356, 23.345], [4.557, 0.502, 25.347], [4.454, 7.397, 21.717], [4.557, 1.942, 23.821], [6.314, 8.606, 23.339], [2.896, 8.663, 21.115], [1.056, 7.192, 23.819], [1.055, 5.754, 25.352], [8.057, 7.194, 23.82], [2.158, -0.304, 16.218], [7.552, 3.586, 19.32], [0.089, -0.186, 20.605], [0.31, 2.884, 16.656], [4.736, 5.776, 18.07], [9.806, 9.854, 24.925], [9.686, 8.705, 21.198], [1.123, 2.292, 21.696], [2.212, 2.71, 19.388], [2.808, 6.078, 23.538], [6.308, 9.857, 24.924], [9.808, 8.606, 23.338], [2.92, 7.435, 19.496], [6.232, 2.527, 20.683], [8.1, 7.305, 21.746], [1.055, 1.945, 23.828], [8.058, 1.946, 23.826], [2.805, 9.854, 24.924], [8.061, 3.312, 25.303], [1.107, 7.698, 21.587], [5.085, 4.137, 20.278], [2.805, 4.606, 24.929], [6.31, 0.828, 23.534], [4.504, 6.795, 15.313], [4.558, 5.754, 25.355], [8.06, 8.56, 25.295], [2.929, 3.208, 21.195], [2.805, 8.606, 23.337], [0.528, -0.266, 17.687], [2.718, -0.214, 19.981], [7.022, 6.847, 13.764], [7.745, 10.302, 12.934], [0.386, 7.302, 17.096], [10.022, 2.188, 19.318], [3.115, 0.646, 14.779], [3.933, 2.723, 14.284], [-0.079, 8.039, 14.757], [5.616, 3.761, 17.754], [0.949, 6.075, 19.642], [2.819, 1.093, 17.613], [9.042, 0.834, 14.739], [2.986, 4.68, 13.094], [2.025, 5.076, 17.902], [6.249, 8.274, 15.708], [8.122, 5.927, 19.701], [8.622, 9.558, 17.942], [7.84, 4.747, 14.524], [8.471, 9.251, 15.573], [6.198, 6.999, 19.925], [1.673, 0.066, 12.935], [0.533, -0.108, 14.912], [3.597, 9.125, 17.258], [10.044, 9.055, 12.723], [8.122, 7.139, 17.454], [9.643, 5.116, 18.055], [3.358, 7.052, 13.432], [2.98, 6.962, 16.954], [8.496, 1.258, 16.954], [5.516, 1.695, 19.004]]}, "notes_on_the_results": {"known_limit": "Where our DFT code holds a lanthanide's 4f shell in the core, it uses pslibrary's PAW files with an added f projector. That projector was set by agreement with VASP, so a repeat in VASP isn't wholly independent. "}, "run_times": ["melt and quench of 2 cells with the learned potential PET-MAD, 64 runs (174 atoms): 3,325 to 5,804 s each on 4 vCPUs (AMD EPYC, Intel Xeon).", "r²SCAN relaxation in our DFT code, 128 runs (174 atoms): 193 to 1,130 s each on 16 vCPUs (AMD EPYC, Intel Xeon).", "HSE06 single point in our DFT code, 4 runs (174 atoms): 570 to 1,102 s each on 16 vCPUs (AMD EPYC, Intel Xeon)."]}